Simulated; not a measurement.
{"formula": "LaCeN2", "space_group": "R-3m", "property": "relaxed structure and formation energy", "method": {"name": "r²SCAN", "program": "dft", "known_error": "On compounds other than oxides and halides in our tests, it missed measured formation enthalpies by 0.06 eV per atom and volumes by 1.6% on average."}, "notes": ["A learned potential took the relaxation's first steps, and DFT finished it. No distortion of lower symmetry was looked for, except any that an order of spins or orbitals brings, so the crystal may be unstable against one.", "The hull is built from a list of measured and predicted phases of these elements, in the same method. Most of those were relaxed by a learned potential and then loosely by DFT, which in a few left the potential's cell as it was.", "The states at the Fermi level are averaged over about 0.1 eV.", "The formation energy is relative to double hcp La, fcc Ce and N₂ molecules.", "Our list of phases has no other structure of this formula, so none was compared.", "The relaxed crystal is itself among the listed phases, one from the Materials Project.", "r²SCAN leaves the 4f electron of trivalent Ce at the Fermi level, which can make an insulator a metal. A partly filled 4f shell has several states in r²SCAN, and a calculation can end in one that is up to 0.1 eV per atom above the lowest.", "r²SCAN can give a metal moments that are too large, or that the real one lacks, and can choose the wrong order.", "The moment on Ce is the spin alone, without the orbital moment, which opposes the spin and is usually larger."], "caution": "Some of these results are doubtful; see the notes after them.", "structure": {"cell": {"a": 3.654, "c": 17.994}, "sites": [["La", "3a", 0, 0, 0], ["Ce", "3b", 0, 0, 0.5], ["N", "6c", 0, 0, 0.2439]], "relaxed_in": "r²SCAN", "before_relaxation": {"source": "a calculated one from the Materials Project", "space_group": "R-3m", "cell": {"a": 3.654, "c": 17.981}, "sites": [["La", "3a", 0, 0, 0], ["Ce", "3b", 0, 0, 0.5], ["N", "6c", 0, 0, 0.2441]]}}, "values": {"formation_energy_eV_per_atom": -1.62, "energy_above_hull_meV_per_atom": 0, "cohesive_energy_eV_per_atom": 5.99, "band_gap_eV": 0.0, "states_at_fermi_level_per_eV_per_atom": 0.57, "unenhanced_sommerfeld_coefficient_mJ_per_K2_per_mol_of_atoms": 1.34, "density_g_per_cm3": 7.35, "volume_Å3_per_atom": 17.34, "magnetic_order": "antiferromagnetic", "kind_of_order_is_decided_in_this_method": false, "net_moment_μB_per_formula_unit": 0.0, "dimensions_of_bonding": 3, "is_polar": false, "nearest_neighbours_Å": {"Ce–N": 2.53, "La–N": 2.65}, "neighbours": {"La": "6 N at 2.65 Å, 6 La at 3.65 Å and 6 Ce at 3.67 Å [LaN₆ octahedron]", "Ce": "6 N at 2.53 Å, 6 Ce at 3.65 Å and 6 La at 3.67 Å [CeN₆ octahedron]", "N": "3 Ce at 2.53 Å and 3 La at 2.65 Å"}, "lowest_mixture_of_other_formulas": [{"formula": "La5CeN6", "space_group": "C2/m", "share_of_atoms": 0.6, "formation_energy_eV_per_atom": -1.561, "structure_is_from": "Alexandria"}, {"formula": "CeN", "space_group": "Fm-3m", "share_of_atoms": 0.4, "formation_energy_eV_per_atom": -1.7, "structure_is_from": "the Materials Project"}], "energy_above_that_mixture_meV_per_atom": -4}, "notes_on_the_results": {"notes": ["Through its 6 N, La shares edges with 6 La and 6 Ce, and corners with 6 Ce. Through its 6 N, Ce shares edges with 6 La and 6 Ce, and corners with 6 La.", "The magnetic order is undecided, since the lowest states are too close to rank with confidence."]}, "run_times": {"relaxation_and_ground_state": ["r²SCAN single point, 20 runs: from 6 s (4 atoms, 500 k-points, light settings) to 1.8 min (8 atoms, 100 k-points, spin-polarised, light settings) on 4 vCPUs, summing to 12 min.", "r²SCAN single point, 4 runs (spin-polarised): from 38 s (16 atoms, 196 k-points, light settings) to 5.5 min (16 atoms, 1,200 k-points) on 16 vCPUs (AMD EPYC), summing to 8.3 min.", "r²SCAN relaxation (4 atoms, 500 k-points, spin-polarised, 6 steps): 76 s on 4 vCPUs (AMD EPYC).", "r²SCAN relaxation (4 atoms, 2,916 k-points, spin-polarised, 7 steps): 31 s on one H100 GPU.", "r²SCAN relaxation (4 atoms, 4,800 k-points, spin-polarised, 7 steps): 3.1 min on 16 vCPUs (AMD EPYC).", "r²SCAN single point with band energies (8 atoms, 2,400 k-points, bands at 184 k-points, spin-polarised): 2.7 min on 4 vCPUs (AMD EPYC).", "Together these used 4.1 vCPU-hours and 31 s of an H100."]}}